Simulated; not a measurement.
{"formula": "Bi2Ti4O11", "space_group": "C2/c", "property": "doping limits", "method": {"name": "r²SCAN supercells of the charged native defects, at one k-point, corrected for their size, and set against HSE06's band edges", "program": "VASP 6.6.1, with our DFT code for the band edges and the permittivity, and pydefect 0.10.1 for the correction", "known_error": "Where two crystals' limits differed by 0.75 eV or more, the one with the lower value had reached the higher measured carrier density in 26 of 26 p-type pairs, mostly against three oxides, and 36 of 47 n-type ones, and in wide gaps the limits can be too hopeful by 0.7 eV or more."}, "notes": ["The limits are from vacancies of Bi, Ti and O; interstitial Bi, Ti and O; the antisites O on Ti, O on Bi, Ti on O, Ti on Bi, Bi on O and Bi on Ti. Of the sites of O, only three were calculated. Net charges are in brackets, with any spin. With its electrons paired, each is taken at its usual charges, or, if it has none, at growing charges of both signs, up to one that is too great for it, and beyond 4 only as far as its ions' full charges lead. Unpaired electrons are tried where one of those states has a level for them. A listed state needn't be the defect's stable one anywhere in the gap, and at a high charge may include carriers that the host traps beside it. The supercell has 102 atoms, and its images lie 9.3 Å apart. There, at one mean-value k-point, away from Γ, VASP relaxed 124 defect structures with PBEsol, and then, with r²SCAN, each defect's best at each charge that it held. A relaxation stops, often at its first step in the second functional, once it is predicted to gain under 4 meV more in the first or 8 meV in the second, and that gain is counted. One that runs out of steps may have up to 50 meV left. The size correction (after Kumagai and Oba) uses a static permittivity of 28 to 72 by axis.", "A limit is the Fermi level at which the first of these native defects costs nothing, and says nothing of whether a dopant dissolves or is shallow."], "structure": {"cell": {"a": 14.673, "b": 3.805, "c": 15, "beta": 93.01}, "sites": [["Bi", "8f", 0.1788, 0.1717, 0.3197], ["Ti", "8f", 0.0522, 0.2508, 0.6403], ["Ti", "8f", 0.1464, 0.26, 0.0171], ["O", "4e", 0, 0.7718, 0.25], ["O", "8f", 0.054, 0.2496, 0.9254], ["O", "8f", 0.0786, 0.2519, 0.1285], ["O", "8f", 0.1376, 0.2469, 0.5345], ["O", "8f", 0.1839, 0.259, 0.7228], ["O", "8f", 0.2308, 0.2335, 0.9171]], "relaxed_in": "r²SCAN", "starting_structure": "a measured one from the Crystallography Open Database"}, "values": {"host_band_gap_eV": 3.6, "p_type_limit_above_valence_band_eV": 1.33, "n_type_limit_below_conduction_band_eV": 0.56, "growth_for_these_limits": "the best for each doping"}, "ground_state": {"method": "r²SCAN", "program": "our DFT code", "energy_above_hull_meV_per_atom": 0, "magnetic_order": "none"}, "notes_on_the_results": {"notes": ["Aligned by the mean electrostatic potential, HSE06's valence-band top lies 0.57 eV below r²SCAN's, and its conduction-band bottom 0.48 eV above r²SCAN's, whose gap is 2.54 eV with the supercell's settings. These values leave out spin–orbit coupling, which hardly changes the ground state's gap. HSE06 can make a gap this wide too narrow, and both limits too hopeful. In our tests the limits were up to 0.7 eV too hopeful in main-group oxides and nitrides, and the gaps fell shortest in salts, while those of titanates and a tantalate were about right. The chemical potentials are bounded by the crystal's competing phases, calculated in our DFT code with r²SCAN at 0 K, and by O₂ at 1000 K and 1 bar, with free energies from CODATA and the NIST-JANAF tables. Any lower form of its own formula is ignored.", "p-type limit: 1.33 eV, counted from the valence-band top into the gap. With the Fermi level there, the O vacancy (2+) costs nothing. This is in the growth that favours p-type doping most, with chemical potentials, counted from the elements at 0 K, of −1.79 eV for Bi, −7.78 eV for Ti and −1.10 eV for O, in equilibrium with O₂ gas at 1000 K and 1 bar and solid TiO₂ from the Materials Project.", "In that growth, with the Fermi level at the valence-band top, the formation energies, in the order in which the donors would pin it, are −2.66 eV for the O vacancy (2+), −7.44 eV for Ti on O (6+), −4.88 eV for interstitial Ti (4+), −5.07 eV for Bi on O (5+), −4.87 eV for Ti on O (5+, spin 1/2), −3.68 eV for interstitial Bi (5+), −2.81 eV for interstitial Bi (4+, spin 1/2), −2.79 eV for Bi on O (4+, spin 1/2), −2.03 eV for interstitial Bi (3+), −1.76 eV for Ti on O (4+), −0.58 eV for Bi on O (3+), 0.19 eV for Bi on Ti (+), 0.26 eV for Ti on Bi (+), 1.20 eV for Ti on O (3+, spin 1/2), 4.24 eV for Ti on O (2+, spin 1), 4.64 eV for O on Bi (+), 5.70 eV for Bi on O (+) and 7.45 eV for Ti on O (+, spin 1/2). Around the O vacancy (2+), its 3 nearest Bi (at first 2.16 to 2.61 Å away) move by up to 0.7 Å outwards, and its nearest Ti (at first 2.24 Å away) moves about 0.15 Å outwards.", "n-type limit: 0.56 eV, counted from the conduction-band bottom into the gap. With the Fermi level there, the Bi vacancy (3−) costs nothing. This is in the growth that favours n-type doping most, with chemical potentials, counted from the elements at 0 K, of 0.00 eV for Bi, −5.40 eV for Ti and −2.29 eV for O, in equilibrium with elemental Bi and solid TiO₂ from the Materials Project.", "In that growth, with the Fermi level at the conduction-band bottom, the formation energies, in the order in which the acceptors would pin it, are −1.69 eV for the Bi vacancy (3−), −1.93 eV for the Ti vacancy (4−), −1.02 eV for O on Bi (5−), 0.16 eV for interstitial O (2−), 0.78 eV for O on Bi (4−, spin 1/2), 1.51 eV for O on Ti (4−), 2.20 eV for O on Bi (3−), 0.78 eV for Bi on Ti (−), 3.98 eV for O on Bi (2−, spin 1/2), 2.57 eV for interstitial O (−, spin 1/2), 5.87 eV for O on Ti (2−), 8.21 eV for Ti on O (2−), 4.92 eV for Bi on O (−), 6.00 eV for O on Bi (−), 7.78 eV for Ti on O (−, spin 1/2) and 7.81 eV for O on Ti (−, spin 1/2). Where a defect costs more at a greater charge, by these energies it never takes that charge with the Fermi level in the gap. Around the Bi vacancy (3−), its 4 nearest O (at first 2.16 to 2.61 Å away) move about 0.2 Å outwards.", "O on Ti (2+), O on Ti (+), O on Bi (3+) and O on Bi (2+) are left out, since each doesn't hold that charge here, and takes electrons from the valence band or from distant atoms. Bi on O (2+), O on Ti (6−), O on Ti (5−), Ti on O (4−), Ti on O (3−), Bi on O (3−) and Bi on O (2−) are left out, since each doesn't hold that charge here, and gives electrons to the conduction band or to distant atoms. Whether a defect holds a charge was tested only in PBEsol or r²SCAN, so a state that is left out might be held with the Fermi level between r²SCAN's band edge and HSE06's. One of the runs for O on Ti (6−) gave no usable energy, so a cheaper form may have been missed. A hole or an electron in a wide orbital that is made of a band's own states is taken to move with that band's edge from r²SCAN to HSE06. The formation energies above include that change, which is 0.97 eV for Ti on O (2−) and 0.48 eV for Ti on O (−, spin 1/2).", "The remaining notes are on the crystal's structure and ground state.", "Without spin–orbit coupling, a wide gap in r²SCAN of an oxide of Bi is typically within about 10% of the measured edge of absorption."]}, "run_times": {"this_property": ["Our DFT code, r²SCAN single point (34 atoms, 24 k-points): 19 s on 4 vCPUs (AMD EPYC).", "Our DFT code, HSE06 single point with band energies (34 atoms, 24 k-points, bands at 3 k-points): 5.1 min on 16 vCPUs (AMD EPYC).", "Our DFT code, r²SCAN single point with band energies (34 atoms, 54 k-points, bands at 4 k-points): 12 s on 16 vCPUs (AMD EPYC).", "Our DFT code, r²SCAN DFPT Γ-point phonons, permittivity and Born charges with their ground state (34 atoms, 48 k-points, further k-points of its own for the field's response): 2.9 min on 16 vCPUs (AMD EPYC).", "Our DFT code, r²SCAN DFPT Γ-point phonons with their ground state (34 atoms, 150 k-points): 6.1 min on 16 vCPUs (AMD EPYC).", "pydefect, finite-size charge corrections, 158 runs: 2 to 4 s each on 4 vCPUs, summing to 6.5 min.", "Its runs, timed or not, include those on the perfect crystal, and any on an element, but not those behind its hull of competing phases."]}}